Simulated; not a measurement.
{"formula": "BaZnF4", "space_group": "Cmc2_1", "property": "the electronic and static permittivities, Born charges and optical vibrations at Γ", "method": {"name": "the dielectric response, starting from the crystal as relaxed in HSEsol", "program": "our DFT code", "run_in": "HSEsol", "as_run": ["Our DFT code calculated the response to a field and the vibrations at Γ by perturbation theory in HSEsol, for the relaxed crystal. The force constants come from a coarser k-mesh than usual, and are corrected by the change that r²SCAN shows between the two."], "by_quantity": ["birefringence: HSEsol, of the electrons alone, at long wavelengths; in size", "refractive index: HSEsol, of the electrons alone, at long wavelengths"], "in_general": "Perturbation theory gives the electronic permittivity and, except in most magnets, the Born charges. Where it can't take the ground state's functional, another stands in. Harmonic vibrations give the ions' part. Against measurements, r²SCAN's electronic permittivity was typically 5% off (HSE06's 2%), at worst 31% high or 66% low, and the top frequency 3%. Across 120 crystals, r²SCAN's static permittivity was typically 4% off below 20, and 21% above. Our DFT code gives the electrons' response and force constants. A repeat uses VASP. Our own scripts take slopes where runs give only forces or Berry phases, impose symmetry and sum rules, find the modes, and apply Gonze and Lee's formulas."}, "notes": ["Our DFT code calculated the response to a field and the vibrations at Γ by perturbation theory in HSEsol, for the relaxed crystal. The force constants come from a coarser k-mesh than usual, and are corrected by the change that r²SCAN shows between the two."], "structure": {"cell": {"a": 4.143, "b": 14.508, "c": 5.814}, "sites": [["Ba", "4a", 0, 0.1492, 0], ["Zn", "4a", 0, 0.4141, 0.0433], ["F", "4a", 0, 0.0777, 0.5601], ["F", "4a", 0, 0.3012, 0.2395], ["F", "4a", 0, 0.3343, 0.7713], ["F", "4a", 0, 0.4694, 0.3719]], "relaxed_in": "HSEsol", "starting_structure": "a measured one from the Crystallography Open Database"}, "values": {"electronic_permittivity": 2.35, "static_permittivity": 12.5, "refractive_index": 1.532, "birefringence": 0.032, "lowest_optical_vibration_at_Γ_in_cm⁻¹": 51, "highest_vibration_at_Γ_without_the_longitudinal_shift_in_cm⁻¹": 486, "highest_vibration_at_Γ_with_the_longitudinal_shift_in_cm⁻¹": 500}, "notes_on_the_results": {"notes": ["Electronic permittivity ε∞, with the ions held: 2.39 along a, 2.29 along b and 2.36 along c, with a mean of 2.35. Well below the gap and above the vibrations, the mean gives a refractive index of 1.532, and the birefringence is 0.032.", "Born charges in e, as means over directions: Ba +2.65 (principal values +2.31, +2.77 and +2.86), Zn +2.27, F1 −1.22 (principal values −1.68, −1.14 and −0.85), F2 −1.25, F3 −1.23 (principal values −1.43, −1.25 and −1.02), F4 −1.21 (principal values −1.56, −1.04 and −1.02). For a shift and a field along c they are +2.64, +2.33, −1.10, −1.21, −1.41 and −1.25.", "Static permittivity, with the ions free and the cell held: 9.51 along a, 18.4 along b and 9.52 along c, with a mean of 12.5. Of the 10.1 that the ions add to the mean, 4.00 comes from the vibration at 51 cm⁻¹ (kinetic energy 58% Ba and 33% F), 1.18 from that at 180 cm⁻¹ (76% F and 23% Zn) and 0.99 from that at 203 cm⁻¹ (86% F and 11% Ba). The polar vibrations' mean frequency, weighted by what each adds and taken over inverse squares, is 74 cm⁻¹.", "Optical vibrations at Γ, without the longitudinal shift, run from 51 to 486 cm⁻¹, and number 33. The lowest one's kinetic energy is 58% Ba and 33% F, and the highest one's 97% F. With the field that a long polar wave brings, the highest frequency in any direction is 500 cm⁻¹, and that vibration's kinetic energy is 88% F and 11% Zn."]}, "run_times": {"this_calculation": ["Our DFT code, HSEsol DFPT Γ-point phonons with their ground state (12 atoms, 36 k-points): 15 min on 16 vCPUs (AMD EPYC).", "Our DFT code, r²SCAN DFPT Γ-point phonons with their ground state, 2 runs (12 atoms): 75 s (36 k-points) and 81 s (48 k-points) on 16 vCPUs (AMD EPYC).", "Our DFT code, HSEsol single point (12 atoms, 20 k-points): 21 s on 16 vCPUs (AMD EPYC).", "Our DFT code, HSEsol DFPT permittivity and Born charges with their ground state (12 atoms, 20 k-points): 1.8 min on 16 vCPUs (AMD EPYC).", "Together these used 5.2 vCPU-hours."]}}